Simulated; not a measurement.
{"formula": "CsNb4Br11", "space_group": "Pmma", "property": "point defect", "of": {"defect": "S on Br's site", "site": ["Br", "4j", 0.0873, 0.5, 0.2224]}, "method": {"name": "r²SCAN+rVV10 supercell at one k-point, searched from several starting structures in PBEsol, corrected for its size, and set against HSE06's band edges", "program": "VASP 6.6.1, with our DFT code for the band edges and the permittivity, our DFT code for the search for higher spins, and pydefect 0.10.1 for the correction", "known_error": "Twenty-four acceptors' levels were 0.26 eV from measured ones on average, and mostly too deep; formation energies were 0.5 eV off for Schottky and Frenkel pairs, nearly all in halides, and a like calculation of neutral oxygen vacancies was 0.8 eV off."}, "notes": ["Br₂ is taken as no richer than at 1000 K and 1 bar, and all else is at 0 K."], "caution": "Some of these results are doubtful; see the notes after them.", "values": {"host_band_gap_eV": 1.09, "stable_charges": null, "transition_levels": [{"charges": "+1/0", "above_valence_band_eV": null, "below_conduction_band_eV": null}, {"charges": "0/-1", "above_valence_band_eV": 0.8, "below_conduction_band_eV": 0.29}], "formation_energy_with_fermi_level_at_valence_band_top_eV": {"+1": null, "0": 0.55, "-1": 1.35}, "formation_energy_with_fermi_level_in_mid_gap_eV": 0.55, "growth_for_these_energies": {"favours_the_defect": "most", "chemical_potentials_from_elements_at_0_K_eV": {"S": -2.68, "Br": -1.54}, "in_equilibrium_with": ["elemental Nb", "solid Nb₃Br₈ from the Materials Project", "solid Cs₃Nb₆SBr₁₇ from the Materials Project"]}, "unpaired_electrons": {"+1": null, "0": 1, "-1": null}, "capture_of_a_carrier": {"charge_before": -1, "captures": "hole", "zero_phonon_line_eV": 0.8, "relaxation_energy_eV": null, "mean_phonon_energy_meV": null, "huang_rhys_factor": null, "classical_barrier_to_nonradiative_capture_eV": null, "emission_peak_if_radiative_eV": null, "emission_width_at_300_K_eV": null}}, "structure": {"cell": {"a": 16.961, "b": 7.289, "c": 7.014}, "sites": [["Cs", "2e", 0.25, 0, 0.4954], ["Nb", "4g", 0, 0.2934, 0], ["Nb", "4j", 0.1388, 0.5, 0.8787], ["Br", "2f", 0.25, 0.5, 0.584], ["Br", "4i", 0.0849, 0, 0.1379], ["Br", "4j", 0.0873, 0.5, 0.2224], ["Br", "4k", 0.25, 0.2623, 0.0137], ["Br", "8l", 0.0778, 0.245, 0.6777]], "relaxed_in": "r²SCAN+rVV10", "starting_structure": "a measured one from the Crystallography Open Database"}, "ground_state": {"method": "r²SCAN+rVV10", "program": "our DFT code", "energy_above_hull_meV_per_atom": 0, "magnetic_order": "none"}, "notes_on_the_results": {"notes": ["Charges from +1 to −1 were calculated, in a supercell of 64 atoms whose images lie 10.1 Å apart. There, at one mean-value k-point, away from Γ, VASP relaxed ten defect structures with PBEsol, and then, with r²SCAN+rVV10, the best at each charge that the defect held. A relaxation stops, often at its first step in the second functional, once it is predicted to gain under 4 meV more in the first or 8 meV in the second, and that gain is counted. One that runs out of steps may have up to 50 meV left. The size correction (after Kumagai and Oba) uses a static permittivity of 6.5 to 9.9 by axis, from our DFT code's perturbation theory with r²SCAN. That functional gives this crystal a direct gap of only 0.51 eV, so the permittivity is a rough one, from a coarse k-mesh that avoids the points of high symmetry. Of three sites it is on the one that is lowest at a charge of −1, by 1.29 and 1.31 eV in PBEsol. Its other charges were started only there, and on another site its levels may differ. Of the five sites that Br has, only three were calculated.", "Aligned by the mean electrostatic potential, HSE06's valence-band top lies 0.35 eV below r²SCAN+rVV10's, and its conduction-band bottom 0.29 eV above r²SCAN+rVV10's, whose gap is 0.46 eV with the supercell's settings. Unless it is said below, a deep level stays put while those edges move, so its depth changes by that edge's shift.", "At a charge of −1, with two unpaired electrons and 74% of the atoms' spin on two Nb, it has 3 Nb at 2.40 to 2.43 Å, where Br had 3 Nb at 2.56 to 2.63 Å. At a charge of 0, with one unpaired electron and 86% of the atoms' spin on two Nb, it has 3 Nb at 2.39 to 2.44 Å, where Br had 3 Nb at 2.56 to 2.63 Å, and lies 0.3 Å off the site. At a charge of +1, it has 3 Nb at 2.40 to 2.45 Å, where Br had 3 Nb at 2.56 to 2.63 Å, and lies 0.3 Å off the site.", "Where a closed shell's last filled and first empty orbitals lay close in energy and were at least partly localised, our DFT code relaxed it in r²SCAN+rVV10 both without spin and as a triplet. For the charge of +1, where they lay 0.06 eV apart, the triplet puts a hole into the valence band, and so isn't counted as a state of the defect; its total energy is 0.14 eV lower than the closed shell's. With the true, wider gap the defect might hold such a triplet, so the spin at +1 is unsure in r²SCAN+rVV10. For the charge of −1, where they lay 0.24 eV apart, the triplet was then relaxed in VASP too, and there it lies 0.08 eV lower than the closed shell, and so takes its place. So the spin at −1 is unsure in r²SCAN+rVV10. The same test on that triplet gave a quintet, which was then relaxed in VASP too, and there it lies 0.05 eV higher than the triplet. So the spin at −1 is unsure in r²SCAN+rVV10. No state with opposed spins and no net moment was sought.", "At a charge of −1 the defect can capture a hole from the valence-band top, which frees 0.80 eV. The energy that the atoms then give to phonons is uncertain, since before they move the captured carrier may lie partly in a band, so it isn't given, and nor is what follows from it. Any error in HSE06's gap passes into these energies.", "This method gives each carrier all of its band edge's move from r²SCAN to HSE06, or none of it, though a carrier may really take a part. Carriers that several atoms near the defect share are given none, which may leave the calculated state too low at a charge of +1 and 0. So the energy at a charge of +1 turns on that, and isn't settled. That leaves the list of stable charges and the level (+1/0) unsettled.", "These numbers aren't settled, and are only for information. The charges that came out stable are +1, 0 and −1. With the Fermi level at the valence-band top, the formation energy came out at 0.50 eV at a charge of +1. Counted from the valence-band top, the runs put the level (+1/0) at 0.05 eV.", "Each charge's spin was chosen at a k-point that splits degenerate levels, and in PBEsol unless another came close there or a triplet was run as above, so a higher one may be the true one. Only the nearest neighbours are listed, so longer bonds may be left out.", "The remaining notes are on the crystal's structure and ground state.", "In r²SCAN+rVV10, a gap as narrow as this crystal's is often half the real one, or less."]}, "run_times": {"this_property": ["Our DFT code, r²SCAN single point (32 atoms, 12 k-points): 16 s on 4 vCPUs (AMD EPYC).", "Our DFT code, r²SCAN single point (32 atoms, 60 k-points): 17 s on 16 vCPUs (AMD EPYC).", "Our DFT code, r²SCAN single point with band energies, 3 runs (32 atoms): from 9 s (24 k-points, bands at 4 k-points) to 27 s (36 k-points, bands at 39 k-points) on 16 vCPUs (AMD EPYC), summing to 58 s.", "Our DFT code, HSE06 single point with band energies (32 atoms, 12 k-points, bands at 2 k-points): 3.6 min on 32 vCPUs (AMD EPYC).", "Our DFT code, r²SCAN DFPT permittivity and Born charges with their ground state (32 atoms, 12 k-points): 12 min on 16 vCPUs (Intel Xeon).", "Our DFT code, r²SCAN DFPT Γ-point phonons with their ground state (32 atoms, 12 k-points): 86 min on 16 vCPUs (AMD EPYC).", "pydefect, finite-size charge corrections, 16 runs: 2 to 4 s each on 4 vCPUs, summing to 43 s.", "Our DFT code, r²SCAN+rVV10 relaxation of a supercell's atoms, to compare its spins, 6 runs (64 atoms, 1 k-point): from 54 s (3 steps) to 25 min (spin-polarised, 5 steps) on 4 vCPUs (Intel Xeon), summing to 61 min.", "Its runs, timed or not, include those on the perfect crystal, and any on an element, but not those behind its hull of competing phases."]}}